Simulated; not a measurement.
{"step": "Ir(CH2CHCHCH2)(Cp)* → Ir(cyclo[CCHCHCHCH])(CH2CHCHCH2)* + H*", "covered_by": "(Cp)*, 3 in the cell, or 1.9 a nm²", "abbreviations": {"Cp": "cyclopentadienyl, C5H5"}, "face": "Ir(111)", "about": "Part of a network of reactions for the thermal atomic layer deposition of Ir on itself. The slab was cut from the crystal at rev-vdW-DF2's lattice (a = 3.859 Å), and is 11.1 Å thick, with its lowest 67% of atoms held. In rev-vdW-DF2's tests of this slab with Cl, CO and an adatom, a finer k-mesh than the energies' moved an energy of adsorption by up to 0.02 eV (1.0%), a wider cell (where the site was the same) by 0.05 eV (2.3%), and more held layers by 0.06 eV (2.9%), where the percentages are of those energies' mean size.", "method": "Plane-wave PAW DFT in our DFT code. rev-vdW-DF2 made the structures and vibrations, from starts that learned potentials proposed, and r²SCAN+rVV10, optB88-vdW and RPBE are single points on those structures. optB88-vdW is close kin to rev-vdW-DF2, so their agreement shows little. RPBE has no dispersion, so it binds large fragments too weakly, to the slab and to each other. A star marks what is adsorbed. Energies are electronic, with no zero-point energy unless they say so. PET-MAD ran with D3 dispersion. The slab is Ir150, with its lowest 100 atoms held, in a cell of 1.61 nm² by 30 Å, with a dipole correction. Its k-mesh is 2×2 shifted for structures and 3×3 shifted for energies, which are extrapolated from a Gaussian smearing of 0.2 eV. Each energy had a search for lower electronic states. rev-vdW-DF2's also tested for a magnet, and the other methods have spin only where it found one. In a bond or a structure the slab's atoms are marked (s) and the layer's (l), and z is from the slab's highest atom under the layer alone. Atoms count as bonded within 1.22 times the sum of their covalent radii plus 0.1 Å, and hollows of different stacking aren't told apart. Wavenumbers are with the slab held still, so by the reduced mass the stretch of a bond to one of its atoms is too low, by up to about half where that atom is much the lighter. The layer is held still too, so the stretch of a heavy atom's bond to one of its light atoms can be several times too low. The layer's copies are spectators, and whatever the equation names is added to them. Every structure has that same count, which stay whole on the slab but are arranged anew, and its energy is taken against the layer alone, as its own search arranged it, which needn't be the lowest way. What is added can squeeze the spectators into the rest of a small cell, which can cost more than on a wide face at this coverage. Only a metal atom that is added, bare or in a complex, may bond to spectators, and not if one of its ligands is their like. Any other bond to one counts as another species, and so as another step. Whether such a layer would form, or last at a process's temperature, isn't tested here. Each reactant and product is at its lowest found, in a cell of its own with the whole layer. But Ir(CH2CHCHCH2)(Cp)* was sought by landing the free molecule, so a lower form may lie behind a barrier. A path may pass through such a form, and the values still count from the given one.", "the_layer_alone_in_rev-vdW-DF2": {"copies_by_their_bonds": {"C to 1 Ir (×5)": 3}}, "search": "The learned potential PET-MAD began 18 scans and 40 guesses with the bonds half made, tried tops in 64 further arrangements of the spectators, and refined the lowest. DFT tried 3 of its lowest paths, and a lower one may exist. Moves between sites, of the spectators too, are taken to be faster than the step.", "known_errors": ["Against 15 barriers of small molecules on Ru, Rh, Ir and NiAl, derived from measurements (three are those of functionals that match molecular beams, one of them RPBE), the mean absolute error was 0.41 eV (46% of the mean size) in rev-vdW-DF2, 0.50 (55%) in r²SCAN+rVV10, 0.35 (39%) in optB88-vdW and 0.16 (18%) in RPBE. On average rev-vdW-DF2 put the 7 from the gas 0.56 eV (77%) too low, the 5 splittings on the surface 0.29 eV (31%) too low and the 3 recombinations 0.28 eV (22%) too high. In rev-vdW-DF2, 29 differences between them of over 0.2 eV (0.87 on average) were 58% off, and 86% had the right sign. So rev-vdW-DF2 missed our pass mark (0.2 eV and 25%, with differences under 50% off and 85% right in sign). RPBE met it. Trends between faces are barely tested. No measured case had a halogen, a precursor or a large ligand, or was on Mo or a silicide.", "In all 26 whole reactions that were checked against tabulated enthalpies (of metal halides, carbonyls and RuO₄), all four methods put the way from the gaseous precursor to the film too far uphill, by a mean 1.6 to 1.9 eV a molecule (47% to 57% of the mean size). Their spread doesn't show this error, and how it's shared among the steps is unknown.", "That check is of clean faces. Among spectators only two values were checked, water's binding among O on Ru and CO's barrier to burning among O on Rh (with 0.44 of a layer, against the measured 0.5), and the mean absolute error was 0.18 eV (20% of the mean size) in rev-vdW-DF2, 0.33 (37%) in r²SCAN+rVV10, 0.18 (21%) in optB88-vdW and 0.27 (30%) in RPBE. These are too few for a pass.", "A lower arrangement may exist. A fragment that is no step's reactant has seldom had such a start.", "Of 161 random states and tops on covered faces, a search twice as long from another seed found one lower by over 0.1 eV for 29 (18%), by 1.12 eV at most, and only a higher one for 25. It found one for 1 of the 2 that had none.", "In 14 random cases with no spin in the narrower cells, VASP's r²SCAN+rVV10 gave the saddles' heights over their two ends within 0.008 eV of this program's on average (1.0% of their mean size), and 0.04 eV at worst."], "outcome": "The top is a saddle that was converged on DFT's forces, with a negative curvature along its mode. DFT relaxations from its two sides gave the structures before and after it. Those could stop at 0.05 eV/Å, so either may be a shelf and no true minimum.", "top_above_the_reactants_eV": {"covered": {"rev-vdW-DF2": 0.33, "r²SCAN+rVV10": 0.24, "optB88-vdW": 0.46, "RPBE": 0.76, "range": "0.52 eV, 116% of their mean size (0.22 eV without RPBE)"}}, "top_above_the_free_molecule_eV": {"covered": {"rev-vdW-DF2": -0.56, "r²SCAN+rVV10": -0.87, "optB88-vdW": -0.64, "RPBE": 1.24, "range": "2.11 eV, 255% of their mean size (0.31 eV without RPBE)", "signs": "differ, but only by RPBE's"}}, "rates": {"about": "By transition-state theory, at kT/h over the highest in free energy of the top and the two sides, with no tunnelling, diffusion or count of equivalent paths. Where two fragments meet, a constant is per site, and is to be multiplied by both coverages. The adsorbate's atoms vibrate harmonically on a rigid slab, with imaginary modes and those under 50 cm⁻¹ raised to that, which understates the entropy of what is loosely bound. They leave out the layer's own vibrations and the entropy of its arrangements. The products apart have no energy here, so no rise to them is counted.", "°C": [200, 300, 400], "forward": {"rev-vdW-DF2_zero_point_change_to_the_top_eV": -0.19, "rev-vdW-DF2_prefactor_over_the_top_at_300_°C_per_s": "3.9e+12", "log10_rate_constant_per_s": {"rev-vdW-DF2": [11.0, 11.3, 11.6], "r²SCAN+rVV10": [12.0, 12.1, 12.3], "optB88-vdW": [9.6, 10.2, 10.6], "RPBE": [6.4, 7.6, 8.4], "range": [5.6, 4.5, 3.9], "range_without_RPBE": [2.4, 1.9, 1.7]}}, "from_the_gas": {"about": "Of an ideal gas that is trapped at every collision, and then either leaves or takes this step, on 15 sites a nm². It assumes a free way to where the path begins, which may be a ready hole in the layer, so the real chance may be orders of magnitude lower.", "collisions_per_site_and_s_at_10_Pa": [4600.0, 4200.0, 3800.0], "log10_chance_per_collision_if_the_way_in_is_free": {"rev-vdW-DF2": [0.0, 0.0, -0.2], "r²SCAN+rVV10": [0.0, 0.0, 0.0], "optB88-vdW": [0.0, 0.0, 0.0], "RPBE": [-16.9, -14.7, -13.1], "range": [16.9, 14.7, 13.1], "range_without_RPBE": [0.0, 0.0, 0.2]}}}, "in_rev-vdW-DF2": {"apart": {"Ir(CH2CHCHCH2)(Cp)*": "no bond to the slab", "H*": "H to 1 Ir"}, "along_the_path": {"before": {"eV_against_the_top_on_the_structures_mesh": -0.03, "parting_C14–H15_Å": 1.23, "bonded": "C to 1 Ir; H to 1 Ir"}, "top": {"eV_against_the_top_on_the_structures_mesh": 0.0, "parting_C14–H15_Å": 1.42, "bonded": "C to 1 Ir; H to 1 Ir"}, "after": {"eV_against_the_top_on_the_structures_mesh": -0.54, "parting_C14–H15_Å": 3.39, "bonded": "C to 1 Ir; H to 2 Ir"}}, "at_the_top": {"bonds_to_the_slab_Å": {"C14–Ir(s)": [2.11], "H15–Ir(s)": [1.76]}, "own_bonds_Å": {"Ir1–C2": 2.13, "Ir1–C5": 2.13, "C2–C5": 1.45, "Ir1–C7": 2.14, "C5–C7": 1.43, "Ir1–C9": 2.15, "C7–C9": 1.44, "Ir1–C12": 2.26, "Ir1–C14": 2.34, "C12–C14": 1.45, "Ir1–C16": 2.21, "C14–C16": 1.45, "Ir1–C18": 2.2, "C16–C18": 1.43, "Ir1–C20": 2.19, "C12–C20": 1.43, "C18–C20": 1.45}, "bader_charge_e": -0.04, "bader_charges_e": {"Ir1": 0.54, "C2": -0.1, "C5": -0.1, "C7": -0.11, "C9": -0.12, "C12": -0.09, "C14": -0.2, "C16": -0.11, "C18": -0.11, "C20": -0.11}, "work_function_eV": {"the_layer_alone": 4.04, "with_it": 3.93}, "wavenumbers_cm-1": "613i 27 28 46 57 68 131 140 213 222 315 340 351 396 407 428 478 488 543 576 586 671 785 794 801 809 819 821 861 869 878 907 932 951 959 975 1001 1020 1034 1037 1086 1143 1162 1170 1271 1274 1342 1346 1361 1386 1404 1436 1453 2985 2991 3004 3063 3063 3082 3099 3112 3131 3150", "to_the_nearest_spectators_Å": ["H11–H(l) 2.36", "H17–H(l) 2.39", "C12–H(l) 2.68"], "structure_Å": "Ir1 0.00 0.00 3.84; C2 0.95 -0.81 5.57; H3 1.56 -0.07 6.10; H4 0.33 -1.42 6.23; C5 1.47 -1.44 4.38; H6 1.34 -2.50 4.15; C7 2.03 -0.55 3.41; H8 2.30 -0.91 2.41; C9 1.97 0.86 3.72; H10 2.32 1.23 4.69; H11 2.18 1.53 2.88; C12 -1.92 -0.80 2.96; H13 -2.03 -1.84 2.63; C14 -1.54 0.29 2.09; H15 -0.37 0.05 1.31; C16 -1.41 1.45 2.95; H17 -1.10 2.43 2.59; C18 -1.84 1.12 4.27; H19 -1.94 1.81 5.11; C20 -2.12 -0.29 4.28; H21 -2.46 -0.87 5.14; Ir(s) -1.49 0.28 -0.02; H(l) 1.32 3.69 2.49; H(l) -1.25 4.82 2.58; H(l) -4.49 -1.35 2.49"}}, "notes": ["Ir(CH2CHCHCH2)(Cp)* is bound differently on the clean face (C to 1 Ir), so the two faces' values are of unlike states.", "In RPBE the reactant lies above the free molecule at this structure, so barriers and rates from that state mean little there."], "doubts": ["The barrier to getting through the layer from the gas has no estimate here, and may be what limits this step."], "run_times": ["a search for a fragment's layers with the learned potential PET-MAD (230 atoms): 4,885 s on 16 vCPUs (AMD EPYC).", "anneals by molecular dynamics, and relaxations with a learned potential, and not DFT (180 atoms): 146 s on one shared H100.", "relaxations with a learned potential, and not DFT (180 atoms): 1 s on one shared H100.", "rev-vdW-DF2 relaxation of a slab in our DFT code, 4 runs (180 atoms): 257 to 403 s each on 16 vCPUs (AMD EPYC, Intel Xeon).", "a run of our DFT code that needed more memory (180 atoms): 338 s on 16 vCPUs (AMD EPYC).", "rev-vdW-DF2 single point on a slab in our DFT code, with a search for lower electronic states, 2 runs (180 to 201 atoms): 884 to 927 s each on 32 vCPUs (AMD EPYC).", "a search for a fragment's poses with the learned potential PET-MAD (171 atoms): 1,483 s on 16 vCPUs (Intel Xeon).", "a search for a step's saddles with the learned potential PET-MAD, 2 runs (171 to 201 atoms): 3,348 to 4,420 s each on 16 vCPUs (Intel Xeon).", "a search for a fragment's poses among spectators with the learned potential PET-MAD (201 atoms): 678 s on 16 vCPUs (AMD EPYC).", "rev-vdW-DF2 search for a saddle and its ends in our DFT code, with the learned potential PET-MAD choosing the steps (201 atoms): 6,871 s on 16 vCPUs (Intel Xeon).", "r²SCAN+rVV10 single point on a slab in our DFT code, with a search for lower electronic states (180 atoms): 746 s on 16 vCPUs (AMD EPYC).", "optB88-vdW single point on a slab in our DFT code, with a search for lower electronic states (180 atoms): 331 s on 16 vCPUs (AMD EPYC).", "RPBE single point on a slab in our DFT code, with a search for lower electronic states (180 atoms): 235 s on 16 vCPUs (AMD EPYC).", "rev-vdW-DF2 single point on a slab in our DFT code, with a search for lower electronic states (180 atoms): 118 s on 16 vCPUs (AMD EPYC).", "r²SCAN+rVV10 single point on a slab in our DFT code, with a search for lower electronic states (201 atoms): 436 s on 32 vCPUs (AMD EPYC).", "optB88-vdW single point on a slab in our DFT code, with a search for lower electronic states (201 atoms): 155 s on 32 vCPUs (AMD EPYC).", "RPBE single point on a slab in our DFT code, with a search for lower electronic states (201 atoms): 129 s on 32 vCPUs (AMD EPYC).", "rev-vdW-DF2 force constants of an adsorbate by finite differences in our DFT code, 4 runs (201 atoms): 1,674 to 5,607 s each on 16 vCPUs (AMD EPYC, Intel Xeon)."]}